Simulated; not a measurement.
{"step": "TiNBr2* → TiBr2* + N*", "face": "TiN(100)", "about": "Part of a network of reactions for the thermal atomic layer deposition of TiN on itself. The slab was cut from the crystal at rev-vdW-DF2's lattice (a = 4.230 Å), and is 6.4 Å thick, with its lowest 50% of atoms held and N and Ti outermost. In rev-vdW-DF2 it had the lowest surface energy of 6 endings with the film's own formula, of 6 low-index faces that aren't polar, each in its smallest cell. In rev-vdW-DF2's tests of this slab with Cl, CO and an adatom, a finer k-mesh than the energies' moved an energy of adsorption by up to 0.03 eV (1.4%), a wider cell (where the site was the same) by 0.010 eV (0.5%), and more held layers by 0.12 eV (6.2%), where the percentages are of those energies' mean size. Its low work function can bring the program's warning of density in the vacuum, but 7.5 Å more vacuum moved the energies of NH₃, NH₂ and Br by under 0.001 eV (0.1% of their binding). Vibrations are taken on a rigid slab, so by the reduced mass the stretch of a bond to one of its N, other than H's, can be a quarter or more too low.", "method": "Plane-wave PAW DFT in our DFT code. rev-vdW-DF2 made the structures and vibrations, from starts that learned potentials proposed, and r²SCAN+rVV10, optB88-vdW and RPBE are single points on those structures. optB88-vdW is close kin to rev-vdW-DF2, so their agreement shows little, and RPBE has no dispersion, so it binds large fragments too weakly. A star marks what is adsorbed. Each fragment is alone in its cell on a clean face, where a film that grows is crowded and rough. Energies are electronic, with no zero-point energy unless they say so. The slab is Ti48N48, with its lowest 48 atoms held, in a cell of 1.07 nm² by 22.5 Å, with a dipole correction. Its k-mesh is 2×2 shifted for structures and 3×3 for energies, which are extrapolated from a Gaussian smearing of 0.2 eV. Each energy had a search for lower electronic states. rev-vdW-DF2's also tested for a magnet, and the other methods have spin only where it found one. Wavenumbers are with the slab held still, so by the reduced mass the stretch of a bond to one of its atoms is too low, by up to about half where that atom is much the lighter. Reactants and products are each at their lowest found, and apart, from runs that aren't among those timed here. Atoms count as bonded within 1.22 times the sum of their covalent radii plus 0.1 Å, and hollows of different stacking aren't told apart.", "search": "The learned potential PET-MAD began 18 scans and 40 guesses with the bonds half made, and refined the lowest, which it also tried at 24 other places. Another learned potential climbed from 32 copies of the lowest tops. DFT tried 3 of the lowest paths, and a lower one may exist. Moves between sites and conformers are taken to be faster than the step. One calculator jumped between all these structures, which is the likely cause of any warning on its trajectory's energy.", "known_errors": ["Against 15 barriers of small molecules on Ru, Rh, Ir and NiAl, derived from measurements (three are those of functionals that match molecular beams, one of them RPBE), the mean absolute error was 0.41 eV (46% of the mean size) in rev-vdW-DF2, 0.50 (55%) in r²SCAN+rVV10, 0.35 (39%) in optB88-vdW and 0.16 (18%) in RPBE. On average rev-vdW-DF2 put the 7 from the gas 0.56 eV (77%) too low, the 5 splittings on the surface 0.29 eV (31%) too low and the 3 recombinations 0.28 eV (22%) too high. In rev-vdW-DF2, 29 differences between them of over 0.2 eV (0.87 on average) were 58% off, and 86% had the right sign. So rev-vdW-DF2 missed our pass mark (0.2 eV and 25%, with differences under 50% off and 85% right in sign). RPBE met it. Trends between faces are barely tested. No measured case had a halogen, a precursor or a large ligand, or was on Mo or a silicide.", "In all 26 whole reactions that were checked against tabulated enthalpies (of metal halides, carbonyls and RuO₄), all four methods put the way from the gaseous precursor to the film too far uphill, by a mean 1.6 to 1.9 eV a molecule (47% to 57% of the mean size). Their spread doesn't show this error, and how it's shared among the steps is unknown.", "A random 162 steps were searched again on PET-MAD alone, about three times as hard and from another seed. In rev-vdW-DF2 its top was over 0.1 eV lower (about 14% of a typical barrier) in 24, and that much higher in 11. Only 10 of the lower ones were converged saddles that lead to the products, and those were at most 0.5 eV lower.", "As a test of the program alone, VASP made r²SCAN+rVV10 single points on the same structures for 1099 steps of smaller fragments without spin. Its barriers differed from our DFT code's by a mean 0.004 eV (0.6% of their mean size), and by at most 0.03."], "outcome": "The top is a saddle that was converged on DFT's forces, with a negative curvature along its mode. DFT relaxations from its two sides gave the structures before and after it. Those could stop at 0.05 eV/Å, so either may be a shelf and no true minimum.", "top_above_the_reactants_eV": {"rev-vdW-DF2": 2.86, "r²SCAN+rVV10": 3.02, "optB88-vdW": 2.96, "RPBE": 3.0, "range": "0.16 eV, 5% of their mean size (0.16 eV without RPBE)"}, "reaction_energy_eV": {"rev-vdW-DF2": 2.73, "r²SCAN+rVV10": 2.91, "optB88-vdW": 2.82, "RPBE": 2.87, "range": "0.18 eV, 6% of their mean size (0.18 eV without RPBE)", "signs": "agree"}, "rates": {"about": "By transition-state theory, at kT/h over the highest in free energy of the top and the two sides, with no tunnelling, diffusion or count of equivalent paths. Where two fragments meet, a constant is per site, and is to be multiplied by both coverages. The adsorbate's atoms vibrate harmonically on a rigid slab, with imaginary modes and those under 50 cm⁻¹ raised to that, which understates the entropy of what is loosely bound.", "°C": [200, 300, 400], "forward": {"rev-vdW-DF2_zero_point_change_to_the_top_eV": -0.03, "rev-vdW-DF2_prefactor_over_the_top_at_300_°C_per_s": "5.4e+12", "log10_rate_constant_per_s": {"rev-vdW-DF2": [-17.5, -12.2, -8.5], "r²SCAN+rVV10": [-19.2, -13.6, -9.7], "optB88-vdW": [-18.6, -13.1, -9.2], "RPBE": [-18.9, -13.4, -9.5], "range": [1.7, 1.4, 1.2], "range_without_RPBE": [1.7, 1.4, 1.2]}}, "backward": {"rev-vdW-DF2_zero_point_change_to_the_top_eV": -0.01, "rev-vdW-DF2_prefactor_over_the_top_at_300_°C_per_s": "3.1e+12", "log10_rate_constant_per_s": {"rev-vdW-DF2": [11.1, 11.4, 11.6], "r²SCAN+rVV10": [11.4, 11.6, 11.8], "optB88-vdW": [11.0, 11.3, 11.5], "RPBE": [11.2, 11.4, 11.6], "range": [0.4, 0.3, 0.3], "range_without_RPBE": [0.4, 0.3, 0.3]}}}, "in_rev-vdW-DF2": {"apart": {"TiNBr2*": "Ti to 1 N and 4 Ti; Br to 1 Ti (×2); N to 1 Ti", "TiBr2*": "Ti to 1 N and 4 Ti; Br to 1 Ti (×2)", "N*": "N to 1 N and 2 Ti"}, "along_the_path": {"before": {"eV_against_the_top_on_the_structures_mesh": -1.17, "parting_Ti1–N4_Å": 1.89, "bonded": "Ti to 1 N and 4 Ti; Br to 1 Ti (×2); N to 1 N and 2 Ti"}, "top": {"eV_against_the_top_on_the_structures_mesh": 0.0, "parting_Ti1–N4_Å": 3.16, "bonded": "Ti to 1 N and 4 Ti; Br to 1 Ti (×2); N to 1 N and 2 Ti"}, "after": {"eV_against_the_top_on_the_structures_mesh": 0.0, "parting_Ti1–N4_Å": 3.37, "bonded": "Ti to 1 N and 4 Ti; Br to 1 Ti (×2); N to 1 N and 2 Ti"}}, "at_the_top": {"bonds_to_the_slab_Å": {"Ti1–N(s)": [1.9], "Ti1–Ti(s)": [3.0, 3.0, 3.0, 3.02], "Br2–Ti(s)": [2.82], "Br3–Ti(s)": [2.82], "N4–N(s)": [1.4], "N4–Ti(s)": [2.02, 2.04]}, "own_bonds_Å": {"Ti1–Br2": 2.45, "Ti1–Br3": 2.44}, "bader_charge_e": -0.73, "bader_charges_e": {"Ti1": 1.3, "Br2": -0.62, "Br3": -0.64, "N4": -0.77}, "work_function_eV": {"clean": 3.17, "with_it": 3.98}, "d_band_centre_of_the_bonded_atoms_when_clean_eV": 0.79, "moment_of_the_cell_μB": 0.81, "largest_move_of_a_slab_atom_Å": 0.2, "wavenumbers_cm-1": "34i 46 54 64 86 94 162 324 337 357 405 677", "structure_Å": "Ti1 0.00 0.00 1.95; Br2 0.70 -2.22 2.73; Br3 -0.44 2.27 2.75; N4 -2.31 -1.98 1.12; Ti(s) 0.56 -2.12 -0.09; Ti(s) -0.42 2.21 -0.06; Ti(s) 2.13 0.51 -0.09; Ti(s) -2.21 -0.34 -0.06; N(s) -0.03 0.02 0.05; Ti(s) -3.75 -2.83 -0.05; N(s) -1.57 -2.49 0.05"}}, "run_times": ["a search for a fragment's poses with the learned potential PET-MAD (100 atoms): 317 s on 16 vCPUs (Intel Xeon).", "a search for a step's saddles with the learned potential PET-MAD (100 atoms): 1,305 s on 16 vCPUs (Intel Xeon).", "rev-vdW-DF2 search for a saddle and its ends in our DFT code, with the learned potential PET-MAD choosing the steps, 2 runs (100 atoms): 1,160 to 1,402 s each on 16 vCPUs (AMD EPYC).", "rev-vdW-DF2 relaxation of a slab in our DFT code (96 atoms): 72 s on 16 vCPUs (Intel Xeon).", "rev-vdW-DF2 single point on a slab in our DFT code, with a search for lower electronic states, 3 runs (96 to 100 atoms): 50 to 587 s each on 16 vCPUs (AMD EPYC, Intel Xeon).", "r²SCAN+rVV10 single point on a slab in our DFT code, with a search for lower electronic states, 2 runs (96 to 100 atoms): 131 to 540 s each on 16 vCPUs (AMD EPYC).", "optB88-vdW single point on a slab in our DFT code, with a search for lower electronic states, 2 runs (96 to 100 atoms): 105 to 418 s each on 16 vCPUs (Intel Xeon).", "RPBE single point on a slab in our DFT code, with a search for lower electronic states, 2 runs (96 to 100 atoms): 47 to 489 s each on 16 vCPUs (Intel Xeon).", "searches for saddles and their ends with a learned potential, and not DFT (100 atoms): 20 s on one shared H100.", "rev-vdW-DF2 force constants of an adsorbate by finite differences in our DFT code (100 atoms): 1,175 s on 16 vCPUs (Intel Xeon)."]}